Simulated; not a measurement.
{"formula": "FeAl6Ge2", "space_group": "P-62m", "property": "vacancy", "of": {"defect": "Al vacancy", "charge": 0}, "method": {"name": "r²SCAN supercell, relaxed in a fixed cell", "program": "dft", "known_error": "In 25 pure metals the vacancy's energy was 0.3 eV from the measured one on average and up to 1.1 eV off; no alloy or metallic compound was checked, and of magnetic compounds only two oxides, whose O vacancies were 0.3 and 0.9 eV too high."}, "notes": ["An element's sites are numbered in the order in which the structure lists them.", "The remaining notes are on the crystal's structure and ground state.", "r²SCAN puts the magnetic metals Cr, Fe and Co too low in energy beside many of their compounds, so one that has been made can seem unstable, most of all where that element is among its competing phases.", "r²SCAN can give a metal moments that are too large, or that the real one lacks, and can choose the wrong order."], "caution": "Some of these results are doubtful; see the notes after them.", "values": {"formation_energy_with_its_atom_put_in_its_element_eV": null, "element_as": null, "change_of_net_moment_muB": null}, "structure": {"cell": {"a": 6.725, "c": 3.629}, "sites": [["Fe", "1a", 0, 0, 0], ["Al", "3f", 0.3671, 0, 0], ["Al", "3g", 0.7527, 0, 0.5], ["Ge", "2d", "1/3", "2/3", 0.5]], "relaxed_in": "r²SCAN", "starting_structure": "a calculated one from the Alexandria database"}, "ground_state": {"method": "r²SCAN", "program": "dft", "energy_above_hull_meV_per_atom": 81, "magnetic_order": "antiferromagnetic", "kind_of_order_is_decided_in_this_method": false}, "notes_on_the_results": {"notes": ["Those differ slightly, which adds to the error of any difference between the runs, and can by itself fail a check.", "Its energy isn't settled. It changes the moments of atoms over 5.0 Å away by up to 1.2 μB, so the supercell has left the crystal's magnetic state. In a supercell of 72 atoms that repeats every 9.9 Å, the calculation gave 0.51 eV for the vacancy on Al1, against fcc Al (space group Fm-3m). The vacancy is set against the supercell relaxed without it, which lies 0.05 eV under the undistorted crystal. The cell's net moment changed by 1.66 μB. A lone vacancy's energy in this crystal may be very different, so nothing here counts as a value. A learned potential (PET-OMat) gave DFT its first guess.", "The remaining notes are on the crystal's structure and ground state.", "The magnetic order is undecided, since the lowest states are too close to rank with confidence."]}, "run_times": {"this_property": ["The learned potential PET-OMat, relaxations of a supercell with a vacancy (71 atoms, 4 defect positions): 43 s on 16 vCPUs (AMD EPYC).", "r²SCAN relaxation in a fixed cell, 4 runs (16 k-points, spin-polarised): from 71 s (71 atoms, 5 steps) to 3.4 min (71 atoms, 11 steps) on 16 vCPUs, summing to 7.3 min.", "r²SCAN relaxation in a fixed cell, 3 runs (71 atoms, 16 k-points, spin-polarised): from 8 s (6 steps) to 10 s (8 steps) on one H100 GPU, summing to 25 s.", "r²SCAN relaxation in a fixed cell, with its SCF unconverged (71 atoms, 16 k-points, spin-polarised, 3 steps): 34 min on 16 vCPUs (AMD EPYC).", "r²SCAN relaxation in a fixed cell (71 atoms, 16 k-points, spin-polarised, 6 steps): 80 min on 16 vCPUs (AMD EPYC).", "r²SCAN single point, 6 runs (spin-polarised): from 18 s (18 atoms, 64 k-points) to 4.2 min (18 atoms, 576 k-points) on 4 vCPUs, summing to 15 min.", "r²SCAN single point (71 atoms, 144 k-points, spin-polarised): 16 s on one H100 GPU.", "r²SCAN single point, 2 runs (144 k-points, spin-polarised): 5.3 min (71 atoms) and 8.0 min (72 atoms) on 16 vCPUs (AMD EPYC).", "Together these used 37 vCPU-hours and 41 s of an H100.", "Its runs, timed or not, include those on the perfect crystal, but not any shared ones behind its element's energy."]}}